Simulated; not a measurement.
{"formula": "CuZnF5", "space_group": "C2/c", "property": "refractive index and optical absorption", "method": {"name": "r²SCAN by independent particles, moved to HSE06's gap, without excitons, local fields, phonons or spin–orbit coupling", "program": "dft", "known_error": "We have no test on magnets, and in our tests on 54 other crystals with direct gaps over 1.2 eV, it missed the refractive index measured below the gap by 3% on average."}, "notes": ["The onsets share the error of HSE06's gap. In our tests on 44 magnetic insulators of 3d metals, HSE06 missed the measured gap, mostly an edge of absorption, by 0.7 eV on average, and was usually too wide.", "The remaining notes are on the crystal's structure and ground state.", "r²SCAN can choose the wrong magnetic order, or give one to a crystal that really has none."], "caution": "Some of these results are doubtful; see the notes after them.", "structure": {"cell": {"a": 8.291, "b": 6.092, "c": 8.312, "beta": 128.44}, "sites": [["Cu", "4c", 0.25, 0.25, 0], ["Zn", "4e", 0, 0.2206, 0.25], ["F", "4e", 0, 0.8438, 0.25], ["F", "8f", 0.1381, 0.2036, 0.1349], ["F", "8f", 0.3086, 0.0519, 0.5327]], "relaxed_in": "r²SCAN", "starting_structure": "a calculated one from the Alexandria database"}, "values": {"refractive_index_at_long_wavelengths": 1.83, "electronic_permittivity": 3.36, "refractive_index_at_589_nm": 1.95, "refractive_index_at_589_nm_by_polarisation": {"at 43° from b": 1.86, "at 47° from b": 1.92, "at 23° from c": 2.06}, "birefringence_at_long_wavelengths": 0.14, "birefringence_at_589_nm": 0.195, "abbe_number": 8.2, "onset_of_direct_absorption_at_1_per_μm_eV": 3.16, "onset_above_band_gap_eV": 0.16, "onset_of_direct_absorption_at_10_per_μm_eV": 3.5, "direct_absorption_at_589_nm_per_μm": 0, "efficiency_of_an_ideal_solar_cell_0.5_μm_thick_by_direct_absorption_percent": 3.5}, "ground_state": {"method": "r²SCAN", "program": "dft", "energy_above_hull_meV_per_atom": 41, "magnetic_order": "antiferromagnetic"}, "notes_on_the_results": {"notes": ["Every transition is moved up by 1.98 eV, which makes the least direct gap 3.00 eV, as in HSE06. That is also its band gap.", "The transition across r²SCAN's least direct gap is weak: its Kane energy 2|p|²/m is 0.03 eV, as a mean over polarisations. No transition at that point up to 3.0 eV higher has a mean Kane energy of 1 eV.", "Some polarisation reaches 1 per μm at 3.01 eV, and at 3.32 eV all of them do, a spread of 0.30 eV. The first polarisation lies at 38° from b and the last at 33° from c, 69° apart.", "Up to 10 eV, the mean ε₂, smoothed by 0.1 eV, has peaks of 6.2 at 4.0 eV, 2.2 at 5.8 eV, 0.77 at 7.5 eV and 0.38 at 8.6 eV.", "Sunlight (AM1.5G) offers 1.9 mA/cm² above the band gap of 3.00 eV, of which a film 500 nm thick on a mirror, with no reflection at its front, absorbs 1.4. With only the radiative loss of a perfect absorber with that gap, a film's efficiency would be 3.5%. That is as uncertain as the absorption near the edge.", "The shift exceeds the gap that it corrects, so the strength of the absorption near the edge is uncertain. Where that absorption is strong, the index is uncertain too, even at long wavelengths. In a magnet one shift for all transitions is crude, and those within an ion's own shell, which colour many such crystals, are missing. Its magnetic order, with its orbitals, has less symmetry than the given structure, and so adds to any difference between polarisations. Domains, or warmth, would average that part out.", "The remaining notes are on the crystal's structure and ground state.", "The crystal's relaxation moved far from the starting structure.", "In its magnetic order, a distortion strains the crystal by up to 1.2% and shifts atoms by up to 0.09 Å, which is averaged out in the structure that is given.", "Without a U, the gap in r²SCAN of a compound with moments on an open d shell can be several times too narrow."]}, "run_times": {"this_property": ["HSE06 single point with band energies (28 atoms, 24 k-points, bands at 6 k-points, spin-polarised): 48 s on 16 vCPUs (AMD EPYC).", "r²SCAN single point with independent-particle optics (28 atoms, 120 k-points, 60-point k-mesh for the optics, 207 bands, k·p interpolation between the k-points, spin-polarised): 63 s on 16 vCPUs (AMD EPYC).", "r²SCAN single point with independent-particle optics (28 atoms, 120 k-points, 1 k-point for the optics, 35 empty bands, spin-polarised): 2.4 min on 16 vCPUs (Intel Xeon).", "Together these used 67 vCPU-minutes."]}}